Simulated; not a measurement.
{"formula": "K4La3NpSe8", "space_group": "R-3m", "property": "refractive index and optical absorption", "method": {"name": "r²SCAN+rVV10 by independent particles, moved to HSE06's gap, without excitons, local fields, phonons or spin–orbit coupling", "program": "dft", "known_error": "In our test on PbTe, whose gap spin–orbit coupling nearly closes, this method falsely made it a solar cell of 28% efficiency."}, "notes": ["Spin–orbit coupling, which is left out, splits a partly filled f shell, and may change the gap and this spectrum markedly.", "The onsets share the error of HSE06's gap. We have no test on such magnets, and in our tests on four magnetic dioxides of actinides HSE06 missed the measured gap by 0.3 eV on average.", "The remaining notes are on the crystal's structure and ground state.", "A partly filled 5f shell has several states in r²SCAN, and a calculation can end in one that is up to 0.1 eV per atom above the lowest, with another gap and another ranking of the magnetic orders.", "The ground state's moments on neptunium are the spins alone, without the orbital moments that spin–orbit coupling brings. The real moments on neptunium, and their order, may be quite different, or they may vanish.", "r²SCAN puts the filled 5f levels of neptunium too high and the empty ones too low, so the real gap may be much wider than r²SCAN's.", "With spin–orbit coupling a gap in r²SCAN+rVV10 is usually too narrow, so it needn't be nearer the real one than the gap without.", "r²SCAN+rVV10 can choose the wrong magnetic order, or give one to a crystal that really has none."], "caution": "Some of these results are doubtful; see the notes after them.", "values": {"refractive_index_at_long_wavelengths": 2.25, "electronic_permittivity": 5.07, "refractive_index_at_589_nm": 2.48, "refractive_index_at_589_nm_by_polarisation": {"across c": 2.6, "along c": 2.23}, "birefringence_at_long_wavelengths": 0.18, "birefringence_at_589_nm": 0.366, "abbe_number": null, "onset_of_direct_absorption_at_1_per_μm_eV": 2.14, "onset_above_band_gap_eV": 0.1, "onset_of_direct_absorption_at_10_per_μm_eV": 3.87, "direct_absorption_at_589_nm_per_μm": 0.62, "efficiency_of_an_ideal_solar_cell_0.5_μm_thick_by_direct_absorption_percent": 18.7}, "structure": {"cell": {"a": 8.78, "c": 22.6}, "sites": [["K", "3a", 0, 0, 0], ["K", "9e", 0.5, 0, 0], ["La", "9d", 0.5, 0, 0.5], ["Np", "3b", 0, 0, 0.5], ["Se", "6c", 0, 0, 0.239], ["Se", "18h", 0.1643, 0.8357, 0.5714]], "relaxed_in": "r²SCAN+rVV10", "starting_structure": "a calculated one from the Alexandria database"}, "ground_state": {"method": "r²SCAN+rVV10", "program": "dft", "energy_above_hull_meV_per_atom": 1, "magnetic_order": "ferromagnetic", "kind_of_order_is_decided_in_this_method": false}, "notes_on_the_results": {"notes": ["Spin–orbit coupling takes much of r²SCAN+rVV10's gap, so this spectrum, which lacks it, may be far from the real one.", "Every transition is moved up by 0.80 eV, which makes the least direct gap 2.05 eV, as in HSE06. That is also its band gap. The calculated cell is nearly 4 copies of a smaller one, whose bands it folds together, so the least direct gap here may be an indirect gap of that smaller cell.", "The transition across r²SCAN+rVV10's least direct gap, at Γ in this cell's folded zone, is weak: its Kane energy 2|p|²/m is 0.41 eV, as a mean over polarisations (0.62 across c and 0.00 along c). That is summed over the 2 transitions within about 0.03 eV of the lowest. The first transition at that point whose mean Kane energy is 1 eV or more lies 1.21 eV higher.", "Some polarisation reaches 1 per μm at 2.11 eV, and at 3.35 eV all of them do, a spread of 1.24 eV. By axis, it is first reached at 2.11 eV across c and 3.35 eV along c.", "Up to 9 eV, the mean ε₂, smoothed by 0.1 eV, has peaks of 1.2 at 2.8 eV, 6.3 at 5.1 eV and 7.7 at 7.2 eV.", "Light of 589 nm lies above the direct gap, so the index there is the real part of a complex one, which we haven't tested and which can change fast with the wavelength. The mean index rises by 0.1151 from 656 to 486 nm, for an Abbe number of 12.9, which doesn't count, since the crystal absorbs at or near those wavelengths.", "Sunlight (AM1.5G) offers 13.6 mA/cm² above the band gap of 2.05 eV, of which a film 500 nm thick on a mirror, with no reflection at its front, absorbs 11.7. With only the radiative loss of a perfect absorber with that gap, a film's efficiency would be 18.7%.", "In a magnet one shift for all transitions is crude, and those within an ion's own shell, which colour many such crystals, are missing. With Np, spin–orbit coupling could lower the edge by anything from almost nothing to about 1.2 eV, and no value from this spectrum is corrected for that. If p, d or f levels of Np form a band edge, spin–orbit coupling mixes them, which can brighten a weak or forbidden transition, though not one that parity forbids, and can shrink the spread between polarisations. r²SCAN+rVV10 misplaces the f levels of La and Np, so the transitions from or to them are unreliable.", "The remaining notes are on the crystal's structure and ground state.", "The magnetic order is undecided, since the lowest states are too close to rank with confidence. The spins lie 8.8 Å or more apart and hardly couple, so they would be paramagnetic at all but the lowest temperatures.", "The gap depends on the order: in r²SCAN+rVV10 and on the same k-points, another state, with opposed spins and no net moment, has a gap that is 0.11 eV wider."]}, "run_times": {"this_property": ["HSE06 single point with band energies (16 atoms, 16 k-points, bands at 2 k-points, spin-polarised): 8.3 min on 16 vCPUs (Intel Xeon).", "HSE06 single point with band energies (16 atoms, 16 k-points, bands at 2 k-points, spin-polarised): 3.3 min on 32 vCPUs (Intel Xeon).", "PBEsol+U single point, 2 runs (16 atoms, 9 k-points, spin-polarised): 21 to 97 s each on 4 vCPUs (Intel Xeon).", "PBEsol+U search for the lowest filling of the orbitals (16 atoms, 9 k-points, spin-polarised, light settings): 59 s on 4 vCPUs (Intel Xeon).", "r²SCAN+rVV10 single point with independent-particle optics, 2 runs (16 atoms, 108 k-points, spin-polarised): 80 s (1 k-point for the optics, 74 empty bands) and 31 min (136 empty bands, k·p interpolation between the k-points) on 16 vCPUs (Intel Xeon).", "Together these used 13 vCPU-hours."]}}